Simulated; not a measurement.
{"formula": "CaIrZn11", "space_group": "C2/m", "property": "plasma frequency and Fermi velocity", "method": {"name": "r²SCAN", "program": "The DFT code and BoltzTraP2 26.3.1", "known_error": "In our tests on 28 metals, its plasma frequencies missed the measured ones by 13% in the median and were mostly too high, most of all in the magnets Fe and FeSn, at 1.7 and 2.6 times the measured."}, "notes": ["BoltzTraP2 interpolated the bands from 2367 irreducible k-points. The sums over the Fermi surface are at 300 K, without spin–orbit coupling. The plasma frequency is Drude's, unscreened. All electrons are taken to have one mean free path λ, which isn't calculated. Correlations that make electrons heavier are left out."], "values": {"plasma_frequency_eV": 4.86, "rms_fermi_velocity_1e5_m_per_s": 6.32, "resistivity_times_mean_free_path_1e-16_ohm_m2": 14.3, "lowest_plasma_frequency_eV": 3.93, "highest_plasma_frequency_eV": 5.56, "resistivity_times_mean_free_path_along_best_axis_1e-16_ohm_m2": 11.8, "resistivity_times_mean_free_path_along_worst_axis_1e-16_ohm_m2": 19.3}, "structure": {"cell": {"a": 5.091, "b": 12.697, "c": 6.664, "beta": 111.6}, "sites": [["Ca", "2a", 0, 0, 0], ["Ir", "2c", 0, 0, 0.5], ["Zn", "2d", 0, 0.5, 0.5], ["Zn", "4e", 0.25, 0.25, 0], ["Zn", "8j", 0.1135, 0.3878, 0.2196], ["Zn", "8j", 0.1599, 0.1746, 0.3571]], "relaxed_in": "r²SCAN", "starting_structure": "a calculated one from the Alexandria database"}, "ground_state": {"method": "r²SCAN", "program": "dft", "energy_above_hull_meV_per_atom": 33, "magnetic_order": "none"}, "notes_on_the_results": {"notes": ["The plasma frequency is 5.56 eV at 4° from a, 4.95 at 4° from the normal to the ab plane and 3.93 along b, with a root mean square of 4.86. On their own k-mesh, these sums have 0.35 states per eV and atom at the Fermi level.", "The resistivity times λ is 11.8 × 10⁻¹⁶ Ω m² at 16° from a, 13.7 at 16° from the normal to the ab plane and 19.3 along b, with a harmonic mean of 14.3."]}, "run_times": {"this_property": ["r²SCAN single point with band energies, 8 runs (13 atoms, 240 k-points): from 14 s (bands at 125 k-points) to 38 s (bands at 1,183 k-points) on 16 vCPUs (AMD EPYC), summing to 3.4 min.", "BoltzTraP2, band interpolation and Boltzmann transport, 4 runs (13 atoms, 5 bands): from 6 s (125 irreducible k-points) to 37 s (2,367 irreducible k-points) on 4 vCPUs (AMD EPYC), summing to 59 s.", "Together these used 58 vCPU-minutes."]}}